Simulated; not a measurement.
{"fragment": "Ru(cyclo[C(CHCH3)CHCHCHCH])(EtCp)", "formula": "RuC14H17", "abbreviations": {"EtCp": "ethylcyclopentadienyl, C7H9"}, "face": "Ru(0001)", "about": "Part of a network of reactions for the thermal atomic layer deposition of Ru on itself. The slab was cut from the crystal at rev-vdW-DF2's lattice (a = 2.711, c = 4.276 Å), and is 6.4 Å thick, with its lowest 50% of atoms held. In rev-vdW-DF2's tests of this slab with Cl, CO and an adatom, a finer k-mesh than the energies' moved an energy of adsorption by up to 0.01 eV (0.5%), a wider cell (where the site was the same) by 0.01 eV (0.6%), and more held layers by 0.07 eV (3.3%), where the percentages are of those energies' mean size.", "method": "Plane-wave PAW DFT. rev-vdW-DF2 made the structures and vibrations, from starts that learned potentials proposed, and r²SCAN+rVV10, optB88-vdW and RPBE are single points on those structures. optB88-vdW is close kin to rev-vdW-DF2, so their agreement shows little, and RPBE has no dispersion, so it binds large fragments too weakly. A star marks what is adsorbed. Each fragment is alone in its cell on a clean face, where a film that grows is crowded and rough. Energies are electronic, with no zero-point energy unless they say so. The slab is Ru100, with its lowest 50 atoms held, in a cell of 1.59 nm² by 25 Å, with a dipole correction. Its k-mesh is 2×2 shifted for structures and 3×3 shifted for energies, which are extrapolated from a Gaussian smearing of 0.2 eV. Each energy had a search for lower electronic states. rev-vdW-DF2's also tested for a magnet, and the other methods have spin only where it found one. Free molecules and solids were relaxed in rev-vdW-DF2 too, in cells and meshes of their own, and each method has one cutoff for them and the slab. Atoms count as bonded within 1.22 times the sum of their covalent radii plus 0.1 Å, and hollows of different stacking aren't told apart. Wavenumbers are with the slab held still, so by the reduced mass the stretch of a bond to one of its atoms is too low, by up to about half where that atom is much the lighter.", "search": "The learned potential PET-MAD relaxed 64 starts, which were made by docking it at random sites. It then tried 32 changes to the lowest. Another learned potential relaxed 96 more starts. DFT relaxed 4 of the proposed structures.", "known_errors": ["Against 9 binding energies of H, O and small molecules on Ru, Rh and Ir, derived from measurements, the mean absolute error was 0.33 eV (29% of the mean size) in rev-vdW-DF2, 0.49 (43%) in r²SCAN+rVV10, 0.33 (29%) in optB88-vdW and 0.29 (25%) in RPBE. In rev-vdW-DF2, all of them were too strong. RPBE's error is mostly that of NH₃ and two alkanes, which it binds too weakly or not at all. In rev-vdW-DF2, 7 differences between them of over 0.2 eV (0.61 on average) were 25% off, and 100% had the right sign. So rev-vdW-DF2 missed our pass mark (0.2 eV and 25%, with differences under 50% off and 85% right in sign). Trends between faces are barely tested. No measured case had a halogen, a precursor or a large ligand, or was on Mo or a compound.", "In all 26 whole reactions that were checked against tabulated enthalpies (of metal halides, carbonyls and RuO₄), all four methods put the way from the gaseous precursor to the film too far uphill, by a mean 1.6 to 1.9 eV a molecule (47% to 57% of the mean size). Their spread doesn't show this error, and how it's shared among the steps is unknown.", "A random 75 early fragments were searched again, about three times as hard and from another seed. In rev-vdW-DF2 that found a state over 0.1 eV lower (3% of a mean formation energy) in 6 of them, by at most 0.8 eV. The larger ones among them had had about 50 to 65 starts on PET-MAD, where later ones have 112."], "first_starts_that_became_something_else_on_PET-MAD": {"Ru(cyclo[C(CHCH3)CCHCHCH])(EtCp)* + H*": 2, "RuH(cyclo[C(CHCH3)CCHCHCH])(EtCp)*": 1, "Ru(CH3CHC(CH)CHCHC)(EtCp)* + H*": 1, "Ru(cyclo[C(CH2CH3)CHCCHCH])(cyclo[C(CHCH3)CHCHCHCH])* + H*": 1, "others": 1}, "formation_energy_eV": {"reaction": "Ru(solid) + 14 CH4(g) → Ru(cyclo[C(CHCH3)CHCHCHCH])(EtCp)* + 19.5 H2(g)", "rev-vdW-DF2": 11.26, "r²SCAN+rVV10": 12.53, "optB88-vdW": 11.36, "RPBE": 16.14, "range": "4.88 eV, 38% of their mean size (1.27 eV without RPBE)", "signs": "agree"}, "in_rev-vdW-DF2": {"bonded": "Ru to 3 Ru; C to 1 Ru (×6)", "bonds_to_the_slab_Å": {"Ru1–Ru(s)": [2.56, 2.56, 3.13], "C22–Ru(s)": [2.21], "C24–Ru(s)": [2.52], "C25–Ru(s)": [2.15], "C27–Ru(s)": [2.16], "C29–Ru(s)": [2.27], "C31–Ru(s)": [2.17]}, "own_bonds_Å": {"C2–C6": 1.52, "Ru1–C9": 2.25, "C6–C9": 1.5, "Ru1–C10": 2.23, "C9–C10": 1.44, "Ru1–C12": 2.2, "C10–C12": 1.43, "Ru1–C14": 2.19, "C12–C14": 1.43, "Ru1–C16": 2.22, "C9–C16": 1.43, "C14–C16": 1.44, "C18–C22": 1.51, "C22–C24": 1.43, "C24–C25": 1.47, "Ru1–C27": 2.34, "C25–C27": 1.51, "Ru1–H28": 1.86, "C27–H28": 1.15, "C27–C29": 1.49, "C24–C31": 1.46, "C29–C31": 1.43}, "bader_charge_e": -0.34, "bader_charges_e": {"Ru1": 0.38, "C2": 0.02, "C6": 0.06, "C9": -0.06, "C10": -0.11, "C12": -0.08, "C14": -0.11, "C16": -0.11, "C18": 0.01, "C22": -0.11, "C24": -0.08, "C25": -0.14, "C27": -0.21, "C29": -0.13, "C31": -0.13}, "work_function_eV": {"clean": 5.29, "with_it": 3.93}, "d_band_centre_of_the_bonded_atoms_when_clean_eV": -1.46, "largest_move_of_a_slab_atom_Å": 0.15, "wavenumbers_cm-1": "29 42 71 78 84 108 117 133 144 155 183 196 223 240 258 282 309 318 341 353 364 384 423 434 441 544 549 564 607 612 616 728 747 767 773 781 796 806 815 822 839 843 873 882 890 915 953 968 997 999 1007 1019 1035 1041 1042 1050 1106 1157 1174 1179 1197 1209 1234 1271 1292 1315 1330 1339 1344 1355 1364 1369 1378 1393 1410 1435 1438 1442 1455 2426 2717 2816 2889 2904 2919 2983 2983 3000 3008 3020 3037 3060 3078 3125 3134 3144", "poses_and_their_eV_above_it_on_the_structures_mesh": [["Ru to 3 Ru; C to 1 Ru (×6)", 0.0], ["Ru to 3 Ru; C to 1 Ru (×5)", 0.02], ["Ru to 3 Ru; C to 1 Ru (×6)", 0.08]], "structure_Å": "Ru1 0.00 0.00 2.22; C2 1.05 3.53 3.70; H3 1.54 4.50 3.57; H4 0.59 3.51 4.70; H5 0.24 3.46 2.95; C6 2.05 2.39 3.51; H7 2.85 2.47 4.27; H8 2.57 2.51 2.53; C9 1.48 1.02 3.59; C10 2.06 -0.17 3.04; H11 3.00 -0.21 2.48; C12 1.29 -1.31 3.43; H13 1.49 -2.35 3.17; C14 0.21 -0.84 4.24; H15 -0.56 -1.46 4.70; C16 0.32 0.60 4.33; H17 -0.35 1.26 4.87; C18 -5.10 3.85 2.80; H19 -4.25 4.33 2.25; H20 -5.95 4.54 2.75; H21 -4.76 3.80 3.86; C22 -5.45 2.48 2.27; H23 -6.40 2.09 2.65; C24 -4.42 1.50 2.14; C25 -2.96 1.73 2.09; H26 -2.52 2.53 2.68; C27 -2.30 0.37 2.08; H28 -1.66 0.20 3.02; C29 -3.41 -0.62 2.07; H30 -3.25 -1.65 2.40; C31 -4.66 0.06 2.15; H32 -5.60 -0.37 2.52; Ru(s) -1.48 -0.11 0.14; Ru(s) 1.21 -0.14 -0.03; Ru(s) -0.13 2.24 0.04; Ru(s) -5.61 2.28 0.07; Ru(s) -2.87 2.23 0.01; Ru(s) -4.28 -0.19 0.03"}, "notes_on_the_results": {"doubts": ["It has a ring that lies on the slab, and holds its Ru by only one carbon, so it's well on the way to splitting."]}, "run_times": ["a search for a fragment's poses with the learned potential PET-MAD (132 atoms): 670 s on 16 vCPUs (AMD EPYC).", "relaxations with a learned potential, and not DFT (132 atoms): 32 s on one shared H100.", "rev-vdW-DF2 relaxation of a slab, 5 runs (100 to 132 atoms): 82 to 1,424 s each on 16 vCPUs (AMD EPYC).", "rev-vdW-DF2 single point on a slab, with a search for lower electronic states, 4 runs (100 to 132 atoms): 47 to 925 s each on 16 vCPUs (AMD EPYC).", "r²SCAN+rVV10 single point on a slab, with a search for lower electronic states, 2 runs (100 to 132 atoms): 266 to 340 s each on 16 vCPUs (AMD EPYC).", "optB88-vdW single point on a slab, with a search for lower electronic states, 2 runs (100 to 132 atoms): 78 to 112 s each on 16 vCPUs (AMD EPYC).", "RPBE single point on a slab, with a search for lower electronic states, 2 runs (100 to 132 atoms): 54 to 81 s each on 16 vCPUs (AMD EPYC).", "rev-vdW-DF2 force constants of an adsorbate by finite differences in the DFT code, 6 runs (132 atoms): 856 to 1,385 s each on 16 vCPUs (AMD EPYC)."]}